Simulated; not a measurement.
{"formula": "SrAg3F6", "space_group": "Cmmm", "property": "refractive index and optical absorption", "method": {"name": "r²SCAN by independent particles, moved to HSE06's gap, without excitons, local fields, phonons or spin–orbit coupling", "program": "dft", "known_error": "We have no test on magnets, and in our tests on 54 other crystals with direct gaps over 1.2 eV, it missed the refractive index measured below the gap by 3% on average."}, "notes": ["The onsets share the error of HSE06's gap. We have no test on such magnets, and in our tests on 44 magnetic insulators of 3d metals HSE06 missed the measured gap by 0.7 eV on average.", "The remaining notes are on the crystal's structure and ground state.", "r²SCAN can choose the wrong magnetic order, or give one to a crystal that really has none."], "caution": "Some of these results are doubtful; see the notes after them.", "values": {"refractive_index_at_long_wavelengths": 2.0, "electronic_permittivity": 4.0, "refractive_index_at_589_nm": 1.43, "refractive_index_at_589_nm_by_polarisation": {"along a": 1.28, "along b": 1.88, "along c": 1.12}, "birefringence_at_long_wavelengths": 0.28, "birefringence_at_589_nm": 0.761, "abbe_number": null, "onset_of_direct_absorption_at_1_per_μm_eV": 1.43, "onset_above_band_gap_eV": 0.0, "onset_of_direct_absorption_at_10_per_μm_eV": 1.48, "direct_absorption_at_589_nm_per_μm": 16, "efficiency_of_an_ideal_solar_cell_0.5_μm_thick_by_direct_absorption_percent": 30.3}, "structure": {"cell": {"a": 7.473, "b": 11.511, "c": 3.917}, "sites": [["Ag", "2a", 0, 0, 0], ["Ag", "4f", 0.25, 0.25, 0.5], ["Sr", "2b", 0.5, 0, 0], ["F", "4j", 0, 0.3724, 0.5], ["F", "8p", 0.2093, 0.1212, 0]], "relaxed_in": "r²SCAN", "starting_structure": "a calculated one from the Alexandria database"}, "ground_state": {"method": "r²SCAN", "program": "dft", "energy_above_hull_meV_per_atom": 57, "magnetic_order": "antiferromagnetic"}, "notes_on_the_results": {"notes": ["Every transition is moved up by 1.03 eV, which makes the least direct gap 1.43 eV, as in HSE06. That is also its band gap.", "The transition across r²SCAN's least direct gap is weak: its Kane energy 2|p|²/m is 0.03 eV, as a mean over polarisations (0.00 along a, 0.00 along b and 0.09 along c). No transition at that point up to 3.0 eV higher has a mean Kane energy of 1 eV. But absorption is strong just above that gap, so the transition across the least direct gap doesn't describe the edge.", "Some polarisation reaches 1 per μm at 1.43 eV, and at 1.58 eV all of them do, a spread of 0.15 eV. By axis, it is first reached at 1.58 eV along a, 1.58 eV along b and 1.43 eV along c.", "Up to 8 eV, the mean ε₂, smoothed by 0.1 eV, has 5 peaks, of which the lowest in energy and the most prominent are 8.4 at 1.7 eV, 1.0 at 2.7 eV, 1.5 at 4.8 eV and 1.7 at 7.8 eV.", "Light of 589 nm lies above the direct gap, so the index there is the real part of a complex one, which we haven't tested and which can change fast with the wavelength. The mean index rises by 0.9756 from 656 to 486 nm, for an Abbe number of 0.4, which doesn't count, since the crystal absorbs at or near those wavelengths.", "The mean indices, the absorption, its onsets and the efficiency are from n and k averaged over the three principal polarisations, whose permittivities are the eigenvalues of the complex tensor. The electronic permittivity is the mean of those eigenvalues in the static limit, and so needn't be the mean index squared. At 589 nm the three polarisations have indices of 1.12, 1.28 and 1.88, and coefficients 4πk/λ of 0.52, 20 and 28 per μm. Where the polarisations differ much, a real film or powder can be far from their mean, depending on its grains' size and orientation.", "Sunlight (AM1.5G) offers 31.7 mA/cm² above the band gap of 1.43 eV, of which a film 500 nm thick on a mirror, with no reflection at its front, absorbs 29.2. With only the radiative loss of a perfect absorber with that gap, a film's efficiency would be 30.3%. That is as uncertain as the absorption near the edge.", "The shift exceeds the gap that it corrects, so the strength of the absorption near the edge is uncertain. Where that absorption is strong, the index is uncertain too, even at long wavelengths. In a magnet one shift for all transitions is crude, and those within an ion's own shell, which colour many such crystals, are missing.", "The remaining notes are on the crystal's structure and ground state.", "Without a U, the gap in r²SCAN of a compound with moments on an open d shell can be several times too narrow."]}, "run_times": {"this_property": ["HSE06 single point with band energies (20 atoms, 3×3×3 k-mesh, bands at 6 k-points, spin-polarised): 56 s on 16 vCPUs (AMD EPYC).", "r²SCAN single point with independent-particle optics (20 atoms, 128 k-points, 64-point k-mesh for the optics, 188 bands, k·p interpolation between the k-points, spin-polarised): 41 s on 16 vCPUs (AMD EPYC).", "r²SCAN single point with independent-particle optics (20 atoms, 128 k-points, 1 k-point for the optics, 34 empty bands, spin-polarised): 31 s on 16 vCPUs (AMD EPYC).", "Together these used 34 vCPU-minutes."]}}